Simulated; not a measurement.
{"formula": "HfZrO4", "space_group": "I4_1md", "property": "surface energy and band edges", "of": {"face": "(1 0 0)", "termination": "O, with HfZrO2 at 1.34 Å beneath it as cut"}, "method": {"name": "r²SCAN on a slab, with HSE06 for the band edges that are marked so", "program": "dft", "known_error": "In our tests on ten faces, ionisation energies were on average 0.4 eV off in HSE06 and 0.8 in r²SCAN, and up to 1.1 and 1.7 too low (MgO), and seven faces' affinities 0.3 and 0.4 eV off on average, and up to 0.9 and 1.2; the surface energy is untested."}, "notes": ["The band edges are the crystal's own, and leave out the face's states in the gap.", "The cut breaks 4.5 Hf–O (2.09 Å) and 4.5 Zr–O (2.10 Å) bonds per nm², for the two new faces together.", "The slab is bare and stoichiometric. A learned potential (PET-OMat) chose its cut and starting positions, from which r²SCAN relaxed it, with its middle held. A reconstruction may have been missed.", "The values leave out spin–orbit coupling.", "The remaining notes are on the crystal's structure and ground state.", "The gap in r²SCAN is typically 20 to 30% too narrow, by our tests."], "caution": "Some of these results are doubtful; see the notes after them.", "structure": {"cell": {"a": 6.863, "c": 6.478}, "sites": [["Hf", "4a", 0, 0, 0], ["Zr", "4a", 0, 0, 0.5], ["O", "8b", 0, 0.1942, 0.7518], ["O", "8b", 0, 0.195, 0.2479]], "relaxed_in": "r²SCAN", "starting_structure": "a calculated one from the Alexandria database", "slab": {"atoms": 60, "thickness_A": 17.2, "surface_cell": {"a": 6.48, "b": 6.86, "gamma": 90.0}}}, "values": {"surface_energy_J_per_m2": 1.19, "ionisation_energy_eV": 7.67, "electron_affinity_eV": 3.33, "ionisation_energy_hse06_eV": 8.42, "electron_affinity_hse06_eV": 2.98, "gap_at_face_eV": 3.75, "filled_surface_states_above_valence_top_eV": 0.22, "empty_surface_states_below_conduction_bottom_eV": 0.37, "tensile_surface_stress_averaged_over_directions_N_per_m": 0.9, "outer_atoms_move_out_from_slab_middle_A": {"O": 0.0}}, "ground_state": {"method": "r²SCAN", "program": "dft", "energy_above_hull_meV_per_atom": 52, "magnetic_order": "none"}, "notes_on_the_results": {"notes": ["The surface energy isn't converged with thickness: a thinner slab gives 1.29 J/m².", "The gap at the face isn't converged with thickness: a thinner slab's is at most 3.09 eV.", "The surface stress isn't converged with thickness: a thinner slab gives 0.7 N/m.", "The remaining notes are on the crystal's structure and ground state.", "Another structure of this formula, one from the Materials Project in space group I4_1md too but with its atoms arranged differently, lies 14 meV per atom below the crystal."]}, "run_times": {"this_property": ["The learned potential PET-OMat, first guess at the structure, which DFT may not use (12 atoms): 9 s on 4 vCPUs (AMD EPYC).", "The learned potential PET-OMat, screening and relaxations of candidate slabs, 3 runs (at most 128 atoms): from 62 s (1 face) to 6.8 min (13 faces) on 16 vCPUs, summing to 10 min.", "r²SCAN relaxation in a fixed cell, 8 runs (cell with vacuum): from 18 s (36 atoms, 9 k-points, 5 steps) to 1.9 min (72 atoms, 6 k-points, 9 steps) on 16 vCPUs (Intel Xeon), summing to 6.8 min.", "r²SCAN single point, 6 runs: from 12 s (12 atoms, 80 k-points) to 57 s (36 atoms, 12 k-points, cell with vacuum) on 4 vCPUs (Intel Xeon), summing to 2.7 min.", "r²SCAN single point, 11 runs (cell with vacuum): from 17 s (36 atoms, 16 k-points) to 97 s (72 atoms, 12 k-points) on 16 vCPUs (Intel Xeon), summing to 8.1 min.", "r²SCAN single point with band energies, 4 runs (cell with vacuum): from 73 s (60 atoms, 12 k-points, bands at 16 k-points) to 3.4 min (60 atoms, 16 k-points, bands at 38 k-points) on 16 vCPUs (Intel Xeon), summing to 9.2 min.", "r²SCAN single point with band energies, 2 runs (12 atoms, bands at 1 k-point): 6 s (32 k-points) and 6 s (45 k-points) on 4 vCPUs (Intel Xeon).", "HSE06 single point with band energies (12 atoms, 32 k-points, bands at 1 k-point): 15 s on 16 vCPUs (AMD EPYC).", "HSE06 single point, 4 runs (cell with vacuum): from 40 s (36 atoms, 4 k-points) to 2.4 min (48 atoms, 6 k-points) on 16 vCPUs, summing to 5.3 min.", "Together these used 11 vCPU-hours.", "These runs were for 4 cuts of its faces together."]}}